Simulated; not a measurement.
{"formula": "Ni2S", "space_group": "C2/c", "property": "orbital make-up of the electronic states", "method": {"name": "r²SCAN, with Löwdin's projections of the states", "program": "our DFT code", "known_error": "In our tests on 61 crystals, our DFT code and VASP agreed within 0.05 eV on a centre and 1 point on a share nine times in ten, but another choice of orbitals often changes a share by 10 to 60% of itself, and typically moves a centre by 0.1 eV, or by 0.3 for an early metal's d and 0.7 for a metal's p."}, "notes": ["Our DFT code projects the states on free atoms' orbitals, made orthogonal by Löwdin's method, and our own script averages over energy, so counts and shares are approximate.", "A shell's centre is the mean energy of the middle 80% of its filled states, over all its element's atoms, and its marks are the means around their 10% and 90% points. Its count includes its share of the bonds, so a formally empty shell has one too.", "Energies are from the Fermi level, and states are counted down to −12 eV, or −17 for S 3p. A shell may have gaps between its marks, so its centre is a mean and needn't be a level. Weight in a distant band can pull a mark far out, and the centre too.", "Densities of states are of both spins, and are converged to about 5%, except beside narrow peaks and in dips. Those at the Fermi level are averaged over about 0.1 eV, so beside a steep edge they take in its tail.", "The rest of the states lies in shells that aren't named, such as most elements' outer s, or in no orbital, as between the atoms. Most metals' empty p shells aren't projected on, so their neighbours' counts and shares take in part of that weight."], "caution": "The crystal's structure or ground state is in some doubt; see the notes after the results.", "values": {"filled_shells": {"Ni 3d": {"electrons_per_atom": 8.9, "centre_eV": -2.19, "lower_mark_eV": -4.4, "upper_mark_eV": -0.9}, "S 3p": {"electrons_per_atom": 4.6, "centre_eV": -6.56, "lower_mark_eV": -8.2, "upper_mark_eV": -3.0}}, "states_at_the_fermi_level_per_eV_per_atom": 0.6, "mean_states_per_eV_per_atom_in_ranges_from_the_fermi_level": {"−1.5 to 0 eV": 1.2, "−0.3 to 0 eV": 0.48, "0 to 0.3 eV": 0.75, "0 to 1.5 eV": 0.45}, "shares_at_the_fermi_level_percent": {"Ni 3d": 74, "S 3p": 20, "the rest": 6}, "states_at_the_fermi_level_per_eV_per_atom_of_its_element": {"Ni 3d": 0.66, "S 3p": 0.36}}, "structure": {"cell": {"a": 4.003, "b": 6.855, "c": 5.665, "beta": 95.06}, "sites": [["Ni", "8f", 0.2494, 0.0843, 0.1023], ["S", "4e", 0, 0.8409, 0.25]], "relaxed_in": "r²SCAN", "starting_structure": "a calculated one from the Alexandria database"}, "ground_state": {"method": "r²SCAN", "program": "our DFT code", "energy_above_hull_meV_per_atom": 98, "magnetic_order": "none"}, "notes_on_the_results": {"notes": ["Within 1.5 eV of the Fermi level the density of states, per eV and atom and averaged over about 0.1 eV, is highest (2.81) at the lower end of that range. Within 1.5 eV of the Fermi level it is lowest (0.14) at the upper end of that range.", "The remaining notes are on the crystal's structure and ground state.", "Another structure of this formula, one from Alexandria in space group Cmc2_1, lies 28 meV per atom below the crystal."]}, "run_times": {"this_property": ["Our DFT code, r²SCAN single point with density of states (6 atoms, 700 k-points, 4,332-point k-mesh for the density of states): 33 s on 16 vCPUs (Intel Xeon)."]}}